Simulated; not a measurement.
{"material": "amorphous Mg₀.₆Zr₀.₄O₁.₄ on monolayer MoS₂", "family": "amorphous insulators on monolayer channels", "design": {"channel": "MoS2", "host": "Mg", "guest": "Zr", "share": 0.4, "nitrogen": 0}, "what": "one cell of amorphous Mg₀.₆Zr₀.₄O₁.₄", "formula": "Mg28Zr19O66", "method": "Quenched from the melt with the learned potential PET-MAD, which also gave the vibrations, and relaxed with its cell in r²SCAN (our DFT code). The gap with vibrations is from one snapshot, so its difference from the gap at rest is noisy. A gap is at Γ. It passes over one filled level for every 20 anions, and up to as many empty ones that are spread over fewer than ten atoms. The optical permittivity is from r²SCAN in VASP.", "check_against_measurements": {"summary": "This method failed its check, against 20 barriers for holes by photoemission on MoS₂ and WS₂ of one or more layers. A change of insulator was 1.31 eV off (root mean square), where 0.5 was allowed and predicting no change gives 1.28. The values were 1.0 eV off, and the worst, one each of TiO₂ and ZnO, 2.5 eV. Three changes of channel on silica were 0.95 eV off, against 0.57. Six conduction edges by internal photoemission were from 0.4 eV too low to 1.4 eV too high. These figures are from before hydrogen was tethered to the anions in the melt. The channel's gap, which the barrier for electrons subtracts, is unchecked, as are the density, the permittivity and the bonds.", "properties": {}}, "caveats": ["By our own rule, a cell is partly crystallised if its cations' strongest Bragg peak is over half a perfect crystal's. Glassy ones have 0.15 to 0.4 of it, and some lie between.", "The hybrid's gaps of these glasses can miss those of real films by about 2 eV either way. Silica's is 9.9 eV against a measured 8.9 (Afanas'ev and Stesmans, 2000)."], "quench_ps": 14.4, "partly_crystallised": true, "density_g_cm3": 4.141, "optical_permittivity_zz": 3.611, "gap_ev": {"r2scan": 4.54, "hse06": 5.538, "dielectric_dependent_pbe0": 6.533, "dielectric_dependent_pbe0_with_vibrations": 6.258}, "cations": {"Mg": {"anions_around": 4.679, "median_bond_angstrom": 2.033}, "Zr": {"anions_around": 6.053, "median_bond_angstrom": 2.103}}, "largest_force_left_ev_angstrom": 0.042, "structure_from_learned_potential": {"lattice_angstrom": [[11.151, 0.0, 0.0], [0.0, 11.151, 0.0], [0.0, 0.0, 11.151]], "sites_fractional": [["Zr", 0.8904, 0.919, 0.2465], ["Mg", 0.3578, 0.0825, 0.2763], ["Mg", 0.5511, 0.8934, 0.8001], ["O", 0.097, 0.2492, 0.6948], ["O", 0.6407, 0.466, 0.5604], ["O", 0.0096, 0.3227, 0.9464], ["Zr", 0.5949, 0.2323, 0.3136], ["Zr", 0.6052, 0.7895, 0.4992], ["O", 0.7829, 0.994, 0.1127], ["Mg", 0.9404, 0.2539, 0.6174], ["O", 0.5445, 0.6659, 0.3647], ["O", 0.5242, 0.0591, 0.3214], ["Zr", 0.3236, 0.269, 0.0552], ["Zr", 0.5901, 0.215, 0.9397], ["Mg", 0.4083, 0.4296, 0.8579], ["O", 0.4699, 0.3623, 0.0096], ["O", 0.9287, 0.3602, 0.4678], ["O", 0.4975, 0.7712, 0.6596], ["O", 0.4184, 0.5998, 0.8901], ["O", 0.4747, 0.3576, 0.4198], ["O", 0.0129, 0.6342, 0.4848], ["O", 0.1697, 0.1581, 0.0558], ["Zr", 0.2198, 0.5758, 0.19], ["O", 0.1106, 0.3037, 0.3144], ["O", 0.682, 0.5903, 0.7917], ["O", 0.5257, 0.3073, 0.7863], ["O", 0.646, 0.3936, 0.2524], ["O", 0.3052, 0.141, 0.4275], ["Zr", 0.984, 0.723, 0.0499], ["Mg", 0.9768, 0.9716, 0.5511], ["O", 0.9947, 0.073, 0.2323], ["O", 0.2695, 0.3051, 0.8672], ["O", 0.2024, 0.0534, 0.7725], ["Zr", 0.9494, 0.2107, 0.3486], ["Mg", 0.3903, 0.1417, 0.7762], ["O", 0.1604, 0.474, 0.5671], ["O", 0.9547, 0.8642, 0.4113], ["Mg", 0.4809, 0.0467, 0.4932], ["Mg", 0.5948, 0.4365, 0.0968], ["Zr", 0.0978, 0.6373, 0.6654], ["Mg", 0.3173, 0.5441, 0.509], ["Mg", 0.7947, 0.1762, 0.1257], ["Zr", 0.2097, 0.1184, 0.5767], ["O", 0.1887, 0.8886, 0.9721], ["O", 0.9923, 0.0542, 0.8926], ["O", 0.9951, 0.8452, 0.6764], ["O", 0.4041, 0.4926, 0.6585], ["Mg", 0.6196, 0.9939, 0.1873], ["O", 0.1548, 0.5284, 0.7947], ["O", 0.6147, 0.1747, 0.1282], ["Mg", 0.8263, 0.9848, 0.9297], ["Mg", 0.8422, 0.7788, 0.7378], ["O", 0.8346, 0.758, 0.1544], ["O", 0.8633, 0.0931, 0.6352], ["O", 0.2127, 0.7756, 0.7546], ["Mg", 0.0861, 0.4851, 0.9502], ["Mg", 0.6206, 0.4989, 0.3894], ["O", 0.7775, 0.5845, 0.3224], ["Mg", 0.8442, 0.3085, 0.8901], ["Mg", 0.4948, 0.7, 0.0174], ["O", 0.5942, 0.1854, 0.5509], ["Mg", 0.748, 0.5483, 0.9481], ["O", 0.2029, 0.4128, 0.0908], ["O", 0.925, 0.6153, 0.7236], ["O", 0.4114, 0.1257, 0.9683], ["O", 0.1754, 0.9341, 0.5362], ["O", 0.9035, 0.3085, 0.1852], ["Zr", 0.7813, 0.5176, 0.664], ["O", 0.3862, 0.2437, 0.2202], ["Zr", 0.3202, 0.8448, 0.6114], ["O", 0.334, 0.2548, 0.6342], ["Mg", 0.117, 0.7837, 0.4273], ["Mg", 0.069, 0.2963, 0.1307], ["O", 0.5623, 0.0767, 0.8038], ["Zr", 0.0884, 0.9128, 0.8231], ["Zr", 0.0661, 0.4679, 0.4109], ["O", 0.8369, 0.359, 0.7223], ["O", 0.2401, 0.6974, 0.5379], ["Mg", 0.8719, 0.485, 0.1952], ["O", 0.3812, 0.0158, 0.6373], ["Mg", 0.1323, 0.9912, 0.1222], ["Mg", 0.5089, 0.6158, 0.741], ["O", 0.6287, 0.9561, 0.5546], ["Mg", 0.3022, 0.312, 0.358], ["O", 0.3807, 0.655, 0.1486], ["Mg", 0.2797, 0.7162, 0.9092], ["O", 0.038, 0.5494, 0.2442], ["O", 0.4221, 0.8607, 0.442], ["O", 0.439, 0.8372, 0.9199], ["O", 0.037, 0.852, 0.167], ["Mg", 0.3517, 0.9606, 0.0017], ["O", 0.0398, 0.132, 0.4924], ["O", 0.2214, 0.7341, 0.2947], ["Zr", 0.6951, 0.0711, 0.6712], ["O", 0.7675, 0.163, 0.3259], ["O", 0.7223, 0.8414, 0.3465], ["O", 0.3105, 0.9494, 0.1809], ["O", 0.9087, 0.5549, 0.0223], ["Zr", 0.6763, 0.7063, 0.2244], ["O", 0.9338, 0.8181, 0.9086], ["O", 0.7304, 0.9119, 0.7859], ["Mg", 0.8624, 0.7084, 0.4323], ["O", 0.5453, 0.832, 0.1622], ["O", 0.6365, 0.6069, 0.0719], ["Mg", 0.2184, 0.3824, 0.7041], ["O", 0.1489, 0.6425, 0.0234], ["O", 0.764, 0.1551, 0.9232], ["O", 0.2582, 0.4871, 0.3506], ["Zr", 0.3858, 0.8006, 0.2668], ["O", 0.7499, 0.7053, 0.5715], ["Zr", 0.1107, 0.1926, 0.8697], ["Zr", 0.5036, 0.339, 0.603], ["O", 0.7078, 0.3772, 0.9751]]}, "structure_after_r2scan": {"lattice_angstrom": [[11.116, 0.104, -0.077], [0.104, 11.162, -0.134], [-0.077, -0.134, 11.217]], "sites_fractional": [["Zr", 0.8905, 0.9204, 0.2468], ["Mg", 0.3558, 0.0815, 0.2764], ["Mg", 0.5608, 0.8944, 0.8012], ["O", 0.0952, 0.2506, 0.6957], ["O", 0.6448, 0.4566, 0.554], ["O", 0.008, 0.3228, 0.9459], ["Zr", 0.5854, 0.2369, 0.3089], ["Zr", 0.6057, 0.7873, 0.5003], ["O", 0.778, 0.9922, 0.1152], ["Mg", 0.9383, 0.2517, 0.6165], ["O", 0.5502, 0.6655, 0.3637], ["O", 0.5241, 0.0608, 0.3213], ["Zr", 0.3227, 0.268, 0.0541], ["Zr", 0.5897, 0.2148, 0.9407], ["Mg", 0.4091, 0.4271, 0.8585], ["O", 0.4667, 0.3622, 0.0115], ["O", 0.9281, 0.3674, 0.4723], ["O", 0.4994, 0.7724, 0.6605], ["O", 0.4199, 0.5976, 0.8917], ["O", 0.4645, 0.3383, 0.4256], ["O", 0.0156, 0.6409, 0.4831], ["O", 0.1691, 0.1585, 0.0543], ["Zr", 0.2208, 0.5747, 0.1937], ["O", 0.1073, 0.3058, 0.3154], ["O", 0.6831, 0.5877, 0.7885], ["O", 0.5209, 0.3036, 0.7873], ["O", 0.6262, 0.3988, 0.2533], ["O", 0.2957, 0.1383, 0.425], ["Zr", 0.9833, 0.7253, 0.0481], ["Mg", 0.9817, 0.9713, 0.552], ["O", 0.9884, 0.0771, 0.2291], ["O", 0.265, 0.3087, 0.8686], ["O", 0.201, 0.0515, 0.7709], ["Zr", 0.9468, 0.2164, 0.3486], ["Mg", 0.3958, 0.145, 0.7728], ["O", 0.1593, 0.4781, 0.5703], ["O", 0.9575, 0.8675, 0.4095], ["Mg", 0.4859, 0.0455, 0.4935], ["Mg", 0.5894, 0.4444, 0.0961], ["Zr", 0.0975, 0.6452, 0.6613], ["Mg", 0.317, 0.5429, 0.5124], ["Mg", 0.7925, 0.1761, 0.1294], ["Zr", 0.2094, 0.1212, 0.5759], ["O", 0.1871, 0.8914, 0.9713], ["O", 0.9926, 0.0555, 0.8912], ["O", 0.0005, 0.8348, 0.673], ["O", 0.4095, 0.4953, 0.6578], ["Mg", 0.6117, 0.9957, 0.1793], ["O", 0.1619, 0.5411, 0.8013], ["O", 0.6096, 0.1751, 0.1264], ["Mg", 0.8291, 0.9845, 0.9312], ["Mg", 0.8462, 0.7748, 0.7353], ["O", 0.8363, 0.7583, 0.1551], ["O", 0.8693, 0.0891, 0.6407], ["O", 0.2188, 0.776, 0.7544], ["Mg", 0.0827, 0.4831, 0.95], ["Mg", 0.6389, 0.506, 0.389], ["O", 0.784, 0.5832, 0.3172], ["Mg", 0.8413, 0.3065, 0.8929], ["Mg", 0.4901, 0.7036, 0.0189], ["O", 0.5969, 0.1812, 0.5636], ["Mg", 0.7447, 0.5478, 0.9467], ["O", 0.2003, 0.4114, 0.0932], ["O", 0.9287, 0.6085, 0.7175], ["O", 0.4088, 0.1253, 0.9632], ["O", 0.1735, 0.9359, 0.5391], ["O", 0.9011, 0.3131, 0.1847], ["Zr", 0.7828, 0.5119, 0.6618], ["O", 0.3814, 0.2407, 0.2197], ["Zr", 0.3223, 0.8476, 0.6128], ["O", 0.3311, 0.2571, 0.635], ["Mg", 0.1195, 0.7858, 0.4271], ["Mg", 0.0671, 0.2951, 0.1304], ["O", 0.5681, 0.0767, 0.805], ["Zr", 0.0911, 0.9128, 0.8235], ["Zr", 0.0643, 0.472, 0.412], ["O", 0.8333, 0.3539, 0.7252], ["O", 0.243, 0.7001, 0.5372], ["Mg", 0.8792, 0.4907, 0.1879], ["O", 0.3819, 0.0193, 0.6341], ["Mg", 0.1318, 0.9925, 0.1194], ["Mg", 0.5082, 0.6195, 0.7447], ["O", 0.6322, 0.9529, 0.557], ["Mg", 0.2953, 0.309, 0.358], ["O", 0.3823, 0.6505, 0.1519], ["Mg", 0.2603, 0.6741, 0.8931], ["O", 0.0397, 0.5512, 0.2462], ["O", 0.423, 0.861, 0.443], ["O", 0.461, 0.845, 0.9248], ["O", 0.0366, 0.8561, 0.1638], ["Mg", 0.3519, 0.9574, 0.9965], ["O", 0.0351, 0.1349, 0.4908], ["O", 0.2216, 0.7361, 0.2943], ["Zr", 0.7003, 0.0686, 0.674], ["O", 0.7644, 0.1753, 0.3248], ["O", 0.7272, 0.8359, 0.3534], ["O", 0.3119, 0.9474, 0.1788], ["O", 0.9089, 0.5565, 0.0179], ["Zr", 0.6782, 0.7082, 0.2248], ["O", 0.9379, 0.8172, 0.9056], ["O", 0.7382, 0.9109, 0.7846], ["Mg", 0.8627, 0.714, 0.4309], ["O", 0.5447, 0.831, 0.1689], ["O", 0.6365, 0.6105, 0.0708], ["Mg", 0.2132, 0.3839, 0.7065], ["O", 0.1469, 0.6394, 0.0283], ["O", 0.7658, 0.1549, 0.9319], ["O", 0.2565, 0.4869, 0.3539], ["Zr", 0.3857, 0.7996, 0.2676], ["O", 0.7507, 0.6981, 0.5693], ["Zr", 0.1109, 0.1919, 0.8677], ["Zr", 0.5052, 0.3374, 0.6029], ["O", 0.7032, 0.3791, 0.9755]]}, "run_times": ["r²SCAN and HSE06 on the channel in our DFT code, 2 runs (3 to 12 atoms): 8 to 30 s each on 16 vCPUs (AMD EPYC, Intel Xeon).", "melt, quench and vibrations of the glass with PET-MAD, 6 runs (113 atoms): 1,947 to 2,046 s each on 4 vCPUs (AMD EPYC).", "r²SCAN relaxation of the glass in our DFT code, 6 runs (113 atoms): 136 to 338 s each on 16 vCPUs (AMD EPYC, Intel Xeon).", "levels of the glass in our DFT code, once with HSE06 and twice with dielectric-dependent PBE0, 6 runs (113 atoms): 216 to 600 s each on 16 vCPUs (AMD EPYC, Intel Xeon).", "melt and quench of the film with PET-MAD, 16 runs (137 atoms): 1,889 to 3,010 s each on 4 vCPUs (AMD EPYC).", "relaxation of the sheet on the film with PET-MAD and D3, 16 runs (173 atoms): 485 to 681 s each on 4 vCPUs (AMD EPYC).", "r²SCAN+rVV10 relaxation of the stack in our DFT code, 16 runs (173 atoms): 61 to 144 s each on 16 vCPUs (AMD EPYC, Intel Xeon)."]}